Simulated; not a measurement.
{"step": "Hf(CH2)* → Hf* + CH2*", "face": "HfN(100)", "about": "Part of a network of reactions for the thermal atomic layer deposition of HfN on itself. The slab was cut from the crystal at rev-vdW-DF2's lattice (a = 4.529 Å), and is 6.9 Å thick, with its lowest 50% of atoms held and Hf and N outermost. In rev-vdW-DF2 it had the lowest surface energy of 6 endings with the film's own formula, of 6 low-index faces that aren't polar, each in its smallest cell. In rev-vdW-DF2's tests of this slab with Cl, CO and an adatom, a finer k-mesh than the energies' moved an energy of adsorption by up to 0.02 eV (1.1%), a wider cell (where the site was the same) by 0.01 eV (0.6%), and more held layers by 0.07 eV (3.0%), where the percentages are of those energies' mean size. Its low work function can bring the program's warning of density in the vacuum, but 7.5 Å more vacuum moved the energies of NH₃, NH₂ and Br by at most 0.001 eV (0.1% of their binding). Vibrations are taken on a rigid slab, so by the reduced mass the stretch of a bond to one of its N, other than H's, can be a quarter or more too low.", "method": "Plane-wave PAW DFT in our DFT code. rev-vdW-DF2 made the structures and vibrations, from starts that learned potentials proposed, and r²SCAN+rVV10, optB88-vdW and RPBE are single points on those structures. optB88-vdW is close kin to rev-vdW-DF2, so their agreement shows little, and RPBE has no dispersion, so it binds large fragments too weakly. A star marks what is adsorbed. Each fragment is alone in its cell on a clean face, where a film that grows is crowded and rough. Energies are electronic, with no zero-point energy unless they say so. The slab is Hf40N40, with its lowest 40 atoms held, in a cell of 1.03 nm² by 22.5 Å, with a dipole correction. Its k-mesh is 2×2 shifted for structures and 3×3 for energies, which are extrapolated from a Gaussian smearing of 0.2 eV. Each energy had a search for lower electronic states. rev-vdW-DF2's also tested for a magnet, and the other methods have spin only where it found one. Wavenumbers are with the slab held still, so by the reduced mass the stretch of a bond to one of its atoms is too low, by up to about half where that atom is much the lighter. Reactants and products are each at their lowest found, and apart, from runs that aren't among those timed here. Atoms count as bonded within 1.22 times the sum of their covalent radii plus 0.1 Å, and hollows of different stacking aren't told apart.", "search": "The learned potential PET-MAD began 18 scans and 40 guesses with the bonds half made, and refined the lowest, which it also tried at 24 other places. Another learned potential climbed from 32 copies of the lowest tops. DFT tried 1 of the lowest paths, and a lower one may exist. Moves between sites and conformers are taken to be faster than the step. One calculator jumped between all these structures, which is the likely cause of any warning on its trajectory's energy.", "known_errors": ["Against 15 barriers of small molecules on Ru, Rh, Ir and NiAl, derived from measurements (three are those of functionals that match molecular beams, one of them RPBE), the mean absolute error was 0.41 eV (46% of the mean size) in rev-vdW-DF2, 0.50 (55%) in r²SCAN+rVV10, 0.35 (39%) in optB88-vdW and 0.16 (18%) in RPBE. On average rev-vdW-DF2 put the 7 from the gas 0.56 eV (77%) too low, the 5 splittings on the surface 0.29 eV (31%) too low and the 3 recombinations 0.28 eV (22%) too high. In rev-vdW-DF2, 29 differences between them of over 0.2 eV (0.87 on average) were 58% off, and 86% had the right sign. So rev-vdW-DF2 missed our pass mark (0.2 eV and 25%, with differences under 50% off and 85% right in sign). RPBE met it. Trends between faces are barely tested. No measured case had a halogen, a precursor or a large ligand, or was on Mo or a silicide.", "In all 26 whole reactions that were checked against tabulated enthalpies (of metal halides, carbonyls and RuO₄), all four methods put the way from the gaseous precursor to the film too far uphill, by a mean 1.6 to 1.9 eV a molecule (47% to 57% of the mean size). Their spread doesn't show this error, and how it's shared among the steps is unknown.", "A random 162 steps were searched again on PET-MAD alone, about three times as hard and from another seed. In rev-vdW-DF2 its top was over 0.1 eV lower (about 14% of a typical barrier) in 24, and that much higher in 11. Only 10 of the lower ones were converged saddles that lead to the products, and those were at most 0.5 eV lower.", "As a test of the program alone, VASP made r²SCAN+rVV10 single points on the same structures for 1099 steps of smaller fragments without spin. Its barriers differed from our DFT code's by a mean 0.004 eV (0.6% of their mean size), and by at most 0.03."], "outcome": "The top is a saddle that was converged on DFT's forces, with a negative curvature along its mode. DFT relaxations from its two sides gave the structures before and after it. Those could stop at 0.05 eV/Å, so either may be a shelf and no true minimum.", "top_above_the_reactants_eV": {"rev-vdW-DF2": 2.03, "r²SCAN+rVV10": 1.94, "optB88-vdW": 1.92, "RPBE": 1.93, "range": "0.11 eV, 6% of their mean size (0.11 eV without RPBE)"}, "reaction_energy_eV": {"rev-vdW-DF2": 1.53, "r²SCAN+rVV10": 1.33, "optB88-vdW": 1.44, "RPBE": 1.48, "range": "0.20 eV, 14% of their mean size (0.20 eV without RPBE)", "signs": "agree"}, "rates": {"about": "By transition-state theory, at kT/h over the highest in free energy of the top and the two sides, with no tunnelling, diffusion or count of equivalent paths. Where two fragments meet, a constant is per site, and is to be multiplied by both coverages. The adsorbate's atoms vibrate harmonically on a rigid slab, with imaginary modes and those under 50 cm⁻¹ raised to that, which understates the entropy of what is loosely bound.", "°C": [200, 300, 400], "forward": {"rev-vdW-DF2_zero_point_change_to_the_top_eV": 0.01, "rev-vdW-DF2_prefactor_over_the_top_at_300_°C_per_s": "4.2e+12", "log10_rate_constant_per_s": {"rev-vdW-DF2": [-9.2, -5.4, -2.7], "r²SCAN+rVV10": [-8.2, -4.5, -2.0], "optB88-vdW": [-8.0, -4.4, -1.9], "RPBE": [-8.1, -4.5, -1.9], "range": [1.2, 1.0, 0.8], "range_without_RPBE": [1.2, 1.0, 0.8]}}, "backward": {"rev-vdW-DF2_zero_point_change_to_the_top_eV": -0.03, "rev-vdW-DF2_prefactor_over_the_top_at_300_°C_per_s": "8.8e+12", "log10_rate_constant_per_s": {"rev-vdW-DF2": [7.8, 8.7, 9.4], "r²SCAN+rVV10": [6.7, 7.8, 8.6], "optB88-vdW": [8.1, 8.9, 9.6], "RPBE": [8.4, 9.3, 9.8], "range": [1.7, 1.5, 1.2], "range_without_RPBE": [1.4, 1.1, 1.0]}}}, "in_rev-vdW-DF2": {"apart": {"Hf(CH2)*": "Hf to 4 Hf and 1 N; C to 1 Hf", "Hf*": "Hf to 4 Hf and 1 N", "CH2*": "C to 2 Hf"}, "along_the_path": {"before": {"eV_against_the_top_on_the_structures_mesh": -2.01, "parting_Hf1–C2_Å": 2.11, "bonded": "Hf to 4 Hf and 1 N; C to 1 Hf"}, "top": {"eV_against_the_top_on_the_structures_mesh": 0.0, "parting_Hf1–C2_Å": 4.89, "bonded": "Hf to 4 Hf and 1 N; C to 1 Hf"}, "after": {"eV_against_the_top_on_the_structures_mesh": -0.5, "parting_Hf1–C2_Å": 4.81, "bonded": "Hf to 4 Hf and 1 N; C to 2 Hf"}}, "at_the_top": {"bonds_to_the_slab_Å": {"Hf1–N(s)": [2.08], "Hf1–Hf(s)": [3.06, 3.07, 3.08, 3.08], "C2–Hf(s)": [2.13]}, "own_bonds_Å": {"C2–H3": 1.11, "C2–H4": 1.1}, "bader_charge_e": -0.63, "bader_charges_e": {"Hf1": 0.26, "C2": -0.8, "H3": -0.04, "H4": -0.05}, "work_function_eV": {"clean": 2.87, "with_it": 3.21}, "d_band_centre_of_the_bonded_atoms_when_clean_eV": 1.44, "moment_of_the_cell_μB": 1.32, "largest_move_of_a_slab_atom_Å": 0.36, "wavenumbers_cm-1": "85i 69 70 146 161 407 437 554 670 1306 2893 2977", "structure_Å": "Hf1 0.00 0.00 2.00; C2 0.84 4.82 2.18; H3 0.35 5.21 3.09; H4 1.75 4.27 2.49; Hf(s) 1.02 2.08 -0.03; Hf(s) 2.06 -1.00 -0.05; Hf(s) -2.04 1.04 -0.05; Hf(s) -1.01 -2.03 -0.05; N(s) 0.01 0.02 -0.08; Hf(s) 0.08 5.07 0.21"}}, "run_times": ["a search for a fragment's poses with the learned potential PET-MAD (84 atoms): 115 s on 16 vCPUs (AMD EPYC).", "a search for a step's saddles with the learned potential PET-MAD (84 atoms): 1,160 s on 16 vCPUs (Intel Xeon).", "rev-vdW-DF2 search for a saddle and its ends in our DFT code, with the learned potential PET-MAD choosing the steps (84 atoms): 1,225 s on 16 vCPUs (AMD EPYC).", "rev-vdW-DF2 relaxation of a slab in our DFT code (80 atoms): 41 s on 16 vCPUs (AMD EPYC).", "rev-vdW-DF2 single point on a slab in our DFT code, with a search for lower electronic states, 3 runs (80 to 84 atoms): 29 to 1,354 s each on 16 vCPUs (AMD EPYC, Intel Xeon).", "r²SCAN+rVV10 single point on a slab in our DFT code, with a search for lower electronic states, 2 runs (80 to 84 atoms): 399 to 4,894 s each on 16 vCPUs (Intel Xeon).", "optB88-vdW single point on a slab in our DFT code, with a search for lower electronic states, 2 runs (80 to 84 atoms): 164 to 595 s each on 16 vCPUs (Intel Xeon).", "RPBE single point on a slab in our DFT code, with a search for lower electronic states, 2 runs (80 to 84 atoms): 51 to 737 s each on 16 vCPUs (AMD EPYC).", "searches for saddles and their ends with a learned potential, and not DFT (84 atoms): 23 s on one shared H100.", "rev-vdW-DF2 force constants of an adsorbate by finite differences in our DFT code (84 atoms): 2,170 s on 16 vCPUs (Intel Xeon)."]}